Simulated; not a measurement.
{"formula": "MgS", "space_group": "Fm-3m", "property": "the elastic constants, and the bulk, shear and Young's moduli", "method": {"name": "small strains, starting from the crystal as relaxed in SCAN", "program": "VASP 6.6.1", "run_in": "SCAN", "as_run": ["VASP strained the relaxed crystal, in SCAN."], "in_general": "The cell is strained slightly along each independent direction, its atoms are relaxed, and the elastic constants are read from the stresses, in the ground state's own method and magnetic order. The moduli are Hill's means for a dense polycrystal at 0 K. They say how a perfect crystal gives at first, and nothing of when it yields or breaks. Our DFT code, VASP or ABINIT gives the forces and stresses, and our own scripts fit the constants to them. Outside our DFT code they also relax the atoms, and they correct VASP's stress for its cutoff."}, "notes": ["VASP strained the relaxed crystal, in SCAN."], "values": {"bulk_modulus_in_GPa": 81, "shear_modulus_in_GPa": 58, "Young's_modulus_in_GPa": 141}, "structure": {"cell": {"a": 5.187}, "sites": [["Mg", "4a", 0, 0, 0], ["S", "4b", 0.5, 0.5, 0.5]], "relaxed_in": "SCAN", "starting_structure": "a measured one from the Crystallography Open Database"}, "notes_on_the_results": {"notes": ["Elastic constants in GPa (atoms relaxed under strains of about 1%): C₁₁ = 153, C₁₂ = 44.7, C₄₄ = 60.9.", "A polycrystal, by Hill's mean: bulk modulus 81.0 GPa, shear modulus 58.2 GPa, Young's modulus 141 GPa, Poisson's ratio 0.21."]}, "run_times": {"this_calculation": ["The learned potential PET-OMat, finite-difference Hessian to precondition DFT's relaxation, 2 runs (2 atoms): 2 s each on 4 vCPUs (AMD EPYC).", "VASP, SCAN relaxation in a fixed cell for the elastic constants, 2 runs (2 atoms, 8×8×8 k-mesh, 1 step): 26 to 28 s each on 4 vCPUs (AMD EPYC).", "Together these used 3.9 vCPU-minutes."]}}